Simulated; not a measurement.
{"formula": "Ni3Rh3Ga", "space_group": "R-3", "property": "relaxed structure and formation energy", "method": {"name": "r²SCAN", "program": "dft", "known_error": "On magnetic metals in our tests, it missed measured formation enthalpies by 0.08 eV per atom and volumes by 2% on average. Its competing phases and elements may have used any of our builds. Put on one zero, their energies agreed within 0.13 meV per atom in nine of ten, but about one magnetic run in fifty ended in another state."}, "notes": ["A learned potential took the relaxation's first steps, and DFT finished it. No distortion of lower symmetry was looked for, except any that an order of spins or orbitals brings, so the crystal may be unstable against one.", "The hull is built from a list of measured and predicted phases of these elements, in the same method. Most of those were relaxed by a learned potential and then loosely by DFT, which in a few left the potential's cell as it was.", "In our tests the cohesive energies of 22 transition metals missed by 0.4 eV per atom on average, and a compound carries its elements' errors in proportion.", "The states at the Fermi level are averaged over about 0.1 eV.", "The formation energy is relative to ferromagnetic fcc Ni, fcc Rh and α-Ga.", "Our list of phases has no other structure of this formula, so none was compared.", "r²SCAN can give a metal moments that are too large, or that the real one lacks, and can choose the wrong order."], "values": {"formation_energy_eV_per_atom": -0.14, "energy_above_hull_meV_per_atom": 95, "cohesive_energy_eV_per_atom": 4.87, "band_gap_eV": 0.0, "states_at_fermi_level_per_eV_per_atom": 0.96, "unenhanced_sommerfeld_coefficient_mJ_per_K2_per_mol_of_atoms": 2.26, "density_g_per_cm3": 10.5, "volume_Å3_per_atom": 12.53, "magnetic_order": "ferromagnetic", "kind_of_order_is_decided_in_this_method": true, "net_moment_μB_per_formula_unit": 3.7, "dimensions_of_bonding": 3, "is_polar": false, "nearest_neighbours_Å": {"Ni–Ni": 2.51, "Rh–Ga": 2.55}, "neighbours": {"Ni": "5 Ni (2 at 2.51, 2 at 2.53 and 1 at 2.73 Å), 5 Rh at 2.55 to 2.65 Å and 2 Ga at 2.60 and 2.66 Å [cuboctahedron]", "Rh": "2 Ga at 2.55 and 2.69 Å, 5 Ni at 2.55 to 2.65 Å and 5 Rh (3 at 2.63 and 2 at 2.72 Å) [cuboctahedron]", "Ga": "6 Rh (3 at 2.55 and 3 at 2.69 Å) and 6 Ni (3 at 2.60 and 3 at 2.66 Å) [cuboctahedron]"}, "lowest_mixture_of_other_formulas": [{"formula": "Rh2NiGa", "space_group": "Fm-3m", "share_of_atoms": 0.571, "formation_energy_eV_per_atom": -0.409, "structure_is_from": "the Materials Project"}, {"formula": "Ni4Rh", "space_group": "I4/m", "share_of_atoms": 0.357, "formation_energy_eV_per_atom": -0.002, "structure_is_from": "Alexandria"}, {"formula": "Rh", "share_of_atoms": 0.071}], "energy_above_that_mixture_meV_per_atom": 95}, "structure": {"cell": {"a": 6.871, "c": 12.868}, "sites": [["Ni", "18f", 0.0418, 0.2285, 0.4194], ["Rh", "18f", 0.0466, 0.2483, 0.918], ["Ga", "6c", 0, 0, 0.2516]], "relaxed_in": "r²SCAN", "before_relaxation": {"source": "a calculated one from the Alexandria database", "space_group": "R-3", "cell": {"a": 6.94, "c": 13.019}, "sites": [["Ni", "18f", 0.0433, 0.2298, 0.4189], ["Rh", "18f", 0.0466, 0.2471, 0.9175], ["Ga", "6c", 0, 0, 0.2529]]}}, "run_times": {"relaxation_and_ground_state": ["The learned potential PET-OMat, first guess at the structure, which DFT may not use (14 atoms): 7 s on 4 vCPUs (AMD EPYC).", "r²SCAN single point, 2 runs (14 atoms): 26 s (4×4×4 k-mesh, spin-polarised) and 28 s (175 k-points, light settings) on 4 vCPUs (Intel Xeon).", "r²SCAN single point, 14 runs (spin-polarised): from 11 s (14 atoms, 175 k-points, light settings) to 94 s (28 atoms, 108 k-points, light settings) on 16 vCPUs (Intel Xeon), summing to 7.3 min.", "r²SCAN relaxation, 2 runs (spin-polarised): 27 s (14 atoms, 256 k-points, 5 steps) and 32 s (28 atoms, 128 k-points, 4 steps) on 16 vCPUs (Intel Xeon).", "r²SCAN single point with band energies (14 atoms, 588 k-points, bands at 246 k-points, spin-polarised): 2.0 min on 16 vCPUs (Intel Xeon).", "Together these used 2.8 vCPU-hours."]}}